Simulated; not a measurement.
{"formula": "Ca5LaAg6", "space_group": "Cmmm", "property": "orbital make-up of the electronic states", "method": {"name": "r²SCAN, with Löwdin's projections of the states", "program": "our DFT code", "known_error": "In our tests on 61 crystals, our DFT code and VASP agreed within 0.05 eV on a centre and 1 point on a share nine times in ten, but another choice of orbitals often changes a share by 10 to 60% of itself, and typically moves a centre by 0.1 eV, or by 0.3 for an early metal's d and 0.7 for a metal's p."}, "notes": ["Our DFT code projects the states on free atoms' orbitals, made orthogonal by Löwdin's method, and our own script averages over energy, so counts and shares are approximate.", "A shell's centre is the mean energy of the middle 80% of its filled states, over all its element's atoms, and its marks are the means around their 10% and 90% points. Its count includes its share of the bonds, so a formally empty shell has one too.", "Energies are from the Fermi level, and states are counted down to −12 eV, or −17 for La 5d. A shell may have gaps between its marks, so its centre is a mean and needn't be a level. Weight in a distant band can pull a mark far out, and the centre too.", "Densities of states are of both spins, and are converged to about 5%, except beside narrow peaks and in dips. Those at the Fermi level are averaged over about 0.1 eV, so beside a steep edge they take in its tail.", "The rest of the states lies in shells that aren't named, such as most elements' outer s, or in no orbital, as between the atoms. Most metals' empty p shells aren't projected on, so their neighbours' counts and shares take in part of that weight.", "The empty d shell of Ca is projected on for the shares, and not for the counts.", "The d shells of Ca and La are wide enough to take in part of the neighbours' states, so their weight in the filled states and at the Fermi level can be too high.", "The f shell of La is empty in the free atom, so its count is mixed in from other states, and its weight in the filled states and at the Fermi level depends much on the projection."], "structure": {"cell": {"a": 5.264, "b": 15.706, "c": 7.392}, "sites": [["Ca", "2a", 0, 0, 0], ["Ca", "4i", 0, 0.3351, 0], ["Ca", "4j", 0, 0.3306, 0.5], ["La", "2d", 0, 0, 0.5], ["Ag", "4l", 0, 0.5, 0.2538], ["Ag", "8n", 0, 0.1665, 0.2451]], "relaxed_in": "r²SCAN", "starting_structure": "a calculated one from the Alexandria database"}, "values": {"filled_shells": {"La 5d": {"electrons_per_atom": 2.9, "centre_eV": -1.6, "lower_mark_eV": -5.0, "upper_mark_eV": -0.1}, "La 4f": {"electrons_per_atom": 0.1, "centre_eV": -1.99, "lower_mark_eV": -5.2, "upper_mark_eV": -0.1}, "Ag 4d": {"electrons_per_atom": 9.9, "centre_eV": -5.02, "lower_mark_eV": -5.3, "upper_mark_eV": -4.7}}, "states_at_the_fermi_level_per_eV_per_atom": 0.72, "mean_states_per_eV_per_atom_in_ranges_from_the_fermi_level": {"−1.5 to 0 eV": 0.39, "−0.3 to 0 eV": 0.69, "0 to 0.3 eV": 0.69, "0 to 1.5 eV": 0.67}, "shares_at_the_fermi_level_percent": {"Ca 3d": 37, "La 5d": 20, "Ag 4d": 3, "La 4f": 2, "the rest": 39}, "states_at_the_fermi_level_per_eV_per_atom_of_its_element": {"Ca 3d": 0.63, "La 5d": 1.71, "La 4f": 0.14, "Ag 4d": 0.042}}, "ground_state": {"method": "r²SCAN", "program": "our DFT code", "energy_above_hull_meV_per_atom": 25, "magnetic_order": "none"}, "notes_on_the_results": {"notes": ["Within 1.5 eV of the Fermi level the density of states, per eV and atom and averaged over about 0.1 eV, is highest (0.78) at +1.35 eV. Within 1.5 eV of the Fermi level it is lowest (0.20) at −1.15 eV."]}, "run_times": {"this_property": ["Our DFT code, r²SCAN single point with density of states, 2 runs (12 atoms, 245 k-points, 1,521-point k-mesh for the density of states): 48 to 52 s each on 16 vCPUs (AMD EPYC).", "Of these, the runs added for the analysis of the shells (methods run: r²SCAN) used 13 vCPU-minutes.", "Of these, the runs added for the analysis of the Fermi level (methods run: r²SCAN) used 14 vCPU-minutes.", "A calculation may also rest on runs that weren't added for it."]}}